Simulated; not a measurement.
{"formula": "C9H8N2O", "space_group": "P-1", "property": "relaxed structure and formation energy", "method": {"name": "r²SCAN+rVV10", "program": "dft", "known_error": "On molecular and organic crystals with hydrogen in our tests, none with a Hubbard U, it put 14 formation energies 0.1 eV per atom below their measured enthalpies, and made volumes 5% too small, on average. Its competing phases and elements may have used any of our builds. Put on one zero, their energies agreed within 0.13 meV per atom in nine of ten, but about one magnetic run in fifty ended in another state."}, "notes": ["The hull is built from a list of measured and predicted phases of these elements, in the same method. Most of those were relaxed by a learned potential and then loosely by DFT, which in a few left the potential's cell as it was.", "The formation energy leaves out zero-point energy, which matters with so much hydrogen, and in our tests those of compounds rich in N–H bonds lay 0.06 to 0.19 eV per atom below their measured enthalpies.", "The cohesive energy is relative to free atoms, and not to free molecules.", "An organic compound can lie far above the hull and still keep, since its bonds change only over high barriers.", "The groups are judged by their atoms' distances, and leave out bonds to metals.", "A label such as C1 counts that element's sites, in the structure's order.", "The formation energy is relative to graphite, H₂ molecules, O₂ molecules and N₂ molecules.", "Our list of phases has no other structure of this formula, so none was compared.", "In a crystal of molecules, the gap in r²SCAN+rVV10 was typically 35 to 45% narrower than by G₀W₀ in our tests."], "values": {"formation_energy_eV_per_atom": -0.129, "energy_above_hull_meV_per_atom": 180, "cohesive_energy_eV_per_atom": 5.15, "band_gap_eV": 2.61, "gap_is_direct": true, "least_direct_gap_eV": 2.61, "density_g_per_cm3": 1.47, "volume_Å3_per_atom": 9.03, "magnetic_order": "none", "covalent_groups_of_non_metals_per_formula_unit": {"C9H8N2O": 1}, "dimensions_of_bonding": 0, "is_polar": false, "nearest_neighbours_Å": {"H–N": 1.02, "C–H": 1.08, "C–O": 1.23, "C–N": 1.32}, "neighbours": {"C1": "3 H (2 at 1.09 and 1 at 1.10 Å) and 1 C at 1.49 Å", "C2": "1 O at 1.23 Å and 2 C at 1.46 and 1.49 Å", "C3": "2 N at 1.32 and 1.37 Å and 1 C at 1.46 Å", "C4, C6, C8 and C9": "1 H at 1.08 to 1.09 Å and 2 C at 1.38 to 1.41 Å (C–C–C 117 to 122°)", "C5 and C7": "1 N at 1.36 to 1.37 Å and 2 C at 1.39 to 1.42 Å", "H1, H2, H3, H5, H6, H7 and H8": "1 C at 1.08 to 1.10 Å", "H4": "1 N at 1.02 Å, facing 1 O at 1.83 Å (N–H···O 157°)", "O": "1 C at 1.23 Å", "N1": "1 H at 1.02 Å and 2 C at 1.36 and 1.37 Å (C–N–C 107°)", "N2": "2 C at 1.32 and 1.37 Å (105° apart)"}, "lowest_mixture_of_other_formulas": [{"formula": "C", "share_of_atoms": 0.45}, {"formula": "NH3·H2O", "space_group": "Pbca", "share_of_atoms": 0.35, "formation_energy_eV_per_atom": -0.675}, {"formula": "NH3", "space_group": "P2_13", "share_of_atoms": 0.2, "formation_energy_eV_per_atom": -0.365, "structure_is_from": "the Materials Project"}], "energy_above_that_mixture_meV_per_atom": 180}, "measured": ["Measured at an unlisted temperature: a = 5.727 Å, b = 7.102 Å, c = 10.322 Å, α = 95.49°, β = 94.16° and γ = 108.96° (Acta Crystallographica E, 2006; COD 2208840). The relaxed volume is 8.0% smaller. In the measured cell, the relaxed fractional coordinates put every atom but H within 0.12 Å of its measured place, and every H within 0.36 Å. A measured place of H is often rough, above all where it was found with X-rays, which hardly see H and put it too near the atom that it is bonded to.", "Measured: volume 9.43 Å³/atom (293 K, diffraction).", "Measured: volume 9.82 Å³/atom (293 K, diffraction)."], "structure": {"cell": {"a": 5.504, "b": 6.929, "c": 10.215, "alpha": 95.79, "beta": 94.74, "gamma": 110.02}, "sites": [["C", "2i", 0.0282, 0.2447, 0.3365], ["C", "2i", 0.0222, 0.6581, 0.7819], ["C", "2i", 0.184, 0.5292, 0.7707], ["C", "2i", 0.3414, 0.8612, 0.3265], ["C", "2i", 0.3744, 0.3122, 0.8241], ["C", "2i", 0.374, 0.9035, 0.1956], ["C", "2i", 0.4078, 0.357, 0.6927], ["C", "2i", 0.448, 0.7313, 0.384], ["C", "2i", 0.4834, 0.1819, 0.882], ["H", "2i", 0.0163, 0.3325, 0.4288], ["H", "2i", 0.1187, 0.9113, 0.6724], ["H", "2i", 0.2202, 0.2323, 0.3371], ["H", "2i", 0.1574, 0.4183, 0.9592], ["H", "2i", 0.2254, 0.9292, 0.3829], ["H", "2i", 0.2813, 1.0034, 0.1546], ["H", "2i", 0.4156, 0.6931, 0.4831], ["H", "2i", 0.4601, 0.1521, 0.9831], ["O", "2i", 0.0681, 0.3172, 0.1142], ["N", "2i", 0.2322, 0.4255, 0.8708], ["N", "2i", 0.2877, 0.4931, 0.6627]], "relaxed_in": "r²SCAN+rVV10", "before_relaxation": {"source": "a measured one from the Crystallography Open Database", "space_group": "P-1", "cell": {"a": 5.727, "b": 7.102, "c": 10.322, "alpha": 95.49, "beta": 94.16, "gamma": 108.96}, "sites": [["C", "2i", 0.0127, 0.2435, 0.3333], ["C", "2i", 0.0273, 0.6551, 0.7817], ["C", "2i", 0.182, 0.5244, 0.7689], ["C", "2i", 0.3543, 0.854, 0.3242], ["C", "2i", 0.3678, 0.3132, 0.8219], ["C", "2i", 0.389, 0.8965, 0.1962], ["C", "2i", 0.4028, 0.358, 0.6942], ["C", "2i", 0.4549, 0.7286, 0.3808], ["C", "2i", 0.4713, 0.1854, 0.8794], ["H", "2i", 0.0368, 0.3342, 0.4121], ["H", "2i", 0.1299, 0.8732, 0.6643], ["H", "2i", 0.1569, 0.2041, 0.3262], ["H", "2i", 0.1734, 0.4252, 0.9435], ["H", "2i", 0.2596, 0.9134, 0.3722], ["H", "2i", 0.3157, 0.9823, 0.1611], ["H", "2i", 0.4302, 0.7013, 0.466], ["H", "2i", 0.4473, 0.1566, 0.9644], ["O", "2i", 0.0617, 0.3248, 0.1163], ["N", "2i", 0.2252, 0.4222, 0.8674], ["N", "2i", 0.2851, 0.492, 0.6628]]}}, "notes_on_the_results": {"notes": ["DFT reaches this structure both by itself and after a learned potential has taken the relaxation's first steps. No distortion of lower symmetry was looked for, except any that an order of spins or orbitals brings, so the crystal may be unstable against one.", "Its volume ends 8% smaller than in the measured structure from which it began. The calculation leaves out thermal and zero-point expansion.", "The strongest bonds, judged by their lengths, form separate C₉H₈ON₂ groups, and the shortest contact between those is H–O at 1.83 Å. Between atoms other than H it is O–N at 2.80 Å.", "No moments survive from a start with parallel spins.", "The band gap is direct, at the zone-boundary point k = (0.5, 0, −0.5). Here k is in the reciprocal axes of the conventional cell."]}, "run_times": {"relaxation_and_ground_state": ["The learned potential PET-MAD, first guess at the structure, which DFT may not use (40 atoms): 34 s on 4 vCPUs (AMD EPYC).", "r²SCAN+rVV10 single point, 2 runs (40 atoms, 24 k-points, spin-polarised): 8 to 10 s each on 16 vCPUs (AMD EPYC).", "r²SCAN+rVV10 relaxation, 5 runs (40 atoms): from 8 s (24 k-points, 2 steps) to 21 s (24 k-points, 15 steps) on 16 vCPUs (AMD EPYC), summing to 67 s.", "r²SCAN+rVV10 single point with band energies, 3 runs (40 atoms, 24 k-points): from 8 s (bands at 24 k-points) to 15 s (bands at 132 k-points) on 16 vCPUs (AMD EPYC), summing to 33 s.", "Together these used 34 vCPU-minutes."]}}